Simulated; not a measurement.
{"formula": "KAg4Hg3F12", "space_group": "Im-3", "property": "relaxed structure and formation energy", "method": {"name": "r²SCAN", "program": "dft", "known_error": "On oxides and halides in our tests, it missed measured formation enthalpies by 0.07 eV per atom and volumes by 1% on average. Its competing phases and elements may have used any of our builds. Put on one zero, their energies agreed within 0.13 meV per atom in nine of ten, but about one magnetic run in fifty ended in another state."}, "notes": ["A learned potential took the relaxation's first steps, and DFT finished it. No distortion of lower symmetry was looked for, except any that an order of spins or orbitals brings, so the crystal may be unstable against one.", "The values with spin–orbit coupling rest on a further run, with no atom moved and the spins started along c. All the others leave it out.", "The hull is built from a list of measured and predicted phases of these elements, in the same method. Most of those were relaxed by a learned potential and then loosely by DFT, which in a few left the potential's cell as it was.", "In our tests the cohesive energies of 22 transition metals missed by 0.4 eV per atom on average, and a compound carries its elements' errors in proportion.", "The states at the Fermi level are averaged over about 0.1 eV.", "The formation energy is relative to bcc K, fcc Ag, solid Hg and F₂ molecules.", "Our list of phases has no other structure of this formula, so none was compared.", "Without a U, r²SCAN can turn an insulating oxide or halide with moments into a metal.", "r²SCAN can give a metal moments that are too large, or that the real one lacks, and can choose the wrong order."], "caution": "Some of these results are doubtful; see the notes after them.", "values": {"formation_energy_eV_per_atom": -1.517, "energy_above_hull_meV_per_atom": 68, "cohesive_energy_eV_per_atom": 2.73, "band_gap_eV": 0.0, "states_at_fermi_level_per_eV_per_atom": 0.29, "unenhanced_sommerfeld_coefficient_mJ_per_K2_per_mol_of_atoms": 0.69, "density_g_per_cm3": 6.63, "volume_Å3_per_atom": 16.29, "magnetic_order": "ferromagnetic", "kind_of_order_is_decided_in_this_method": true, "net_moment_μB_per_formula_unit": 1.0, "formation_energy_with_spin_orbit_eV_per_atom": -1.509, "band_gap_with_spin_orbit_eV": 0.0, "states_at_fermi_level_with_spin_orbit_per_eV_per_atom": 0.31, "dimensions_of_bonding": 3, "is_polar": false, "nearest_neighbours_Å": {"Hg–F": 2.21, "Ag–F": 2.33, "K–F": 3.11}, "neighbours": {"K": "12 F at 3.11 Å [KF₁₂ icosahedron]", "Ag": "6 F at 2.33 Å [AgF₆ octahedron]", "Hg": "4 F at 2.21 Å [HgF₄ square, angles 86 to 94°]", "F": "1 Hg at 2.21 Å, 2 Ag at 2.33 Å and 1 K at 3.11 Å"}, "shortest_distances_of_other_pairs_Å": {"K–Ag": 3.75, "Ag–Hg": 3.75}, "lowest_mixture_of_other_formulas": [{"formula": "HgF2", "space_group": "Fm-3m", "share_of_atoms": 0.45, "formation_energy_eV_per_atom": -1.614, "structure_is_from": "the Materials Project"}, {"formula": "AgF", "space_group": "P6_3/mmc", "share_of_atoms": 0.3, "formation_energy_eV_per_atom": -1.159, "structure_is_from": "our own calculations"}, {"formula": "KAgF3", "space_group": "Pnma", "share_of_atoms": 0.25, "formation_energy_eV_per_atom": -2.045, "structure_is_from": "the Materials Project"}], "energy_above_that_mixture_meV_per_atom": 68}, "structure": {"cell": {"a": 8.669}, "sites": [["K", "2a", 0, 0, 0], ["Ag", "8c", 0.25, 0.25, 0.25], ["Hg", "6b", 0, 0.5, 0.5], ["F", "24g", 0, 0.1743, 0.3133]], "relaxed_in": "r²SCAN", "before_relaxation": {"source": "a calculated one from the Alexandria database", "space_group": "Im-3", "cell": {"a": 8.841}, "sites": [["K", "2a", 0, 0, 0], ["Ag", "8c", 0.25, 0.25, 0.25], ["Hg", "6b", 0, 0.5, 0.5], ["F", "24g", 0, 0.1734, 0.3131]]}}, "notes_on_the_results": {"notes": ["Through its 6 F, Ag shares corners with 6 Ag (Ag–F–Ag 137°) and 6 Hg. Through its 4 F, Hg shares corners with 8 Ag. That count leaves out K.", "The AgF in the mixture lies 20 meV per atom below a measured form, which is in space group Fm-3m (COD 9008598).", "The Ag ions lie on a symmetry axis and, by a rough count from the net moment, may have their d level partly filled, and no run started from a Jahn–Teller distortion that alternates from ion to ion. So r²SCAN could have missed a gap that needs such a distortion, or an order of the orbitals or charges."]}, "run_times": {"relaxation_and_ground_state": ["The learned potential PET-MAD, first guess at the structure, which DFT may not use (20 atoms): 11 s on 4 vCPUs (AMD EPYC).", "r²SCAN single point, 4 runs (20 atoms): from 10 s (4×4×4 k-mesh, light settings) to 29 s (256 k-points) on 4 vCPUs (Intel Xeon), summing to 77 s.", "r²SCAN single point, 4 runs (spin-polarised): from 15 s (40 atoms, 32 k-points, light settings) to 30 s (20 atoms, 4×4×4 k-mesh, light settings) on 16 vCPUs (Intel Xeon), summing to 89 s.", "r²SCAN relaxation (20 atoms, 5×5×5 k-mesh, spin-polarised, 4 steps): 13 s on 16 vCPUs (Intel Xeon).", "r²SCAN single point with band energies, 2 runs (20 atoms, 256 k-points, spin-polarised): 17 s (bands at 2 k-points) and 31 s (bands at 59 k-points) on 16 vCPUs (Intel Xeon).", "r²SCAN single point with density of states (20 atoms, 4×4×4 k-mesh, 8×8×8 k-mesh for the density of states, spin-polarised): 21 s on 16 vCPUs (Intel Xeon).", "r²SCAN+SOC single point with density of states (20 atoms, 4×4×4 k-mesh, 8×8×8 k-mesh for the density of states): 2.5 min on 16 vCPUs (Intel Xeon).", "Together these used 91 vCPU-minutes."]}}